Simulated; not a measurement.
{"formula": "NH6AsO4", "space_group": "I-42d", "property": "the electronic and static permittivities, Born charges and optical vibrations at Γ", "method": {"name": "the dielectric response, starting from the crystal as relaxed in revPBE+D3", "program": "our DFT code", "run_in": "revPBE+D3", "as_run": ["Our DFT code calculated the response to a field and the vibrations at Γ by perturbation theory in revPBE+D3, for the relaxed crystal."], "by_quantity": ["birefringence: revPBE+D3, of the electrons alone, at long wavelengths; in size", "refractive index: revPBE+D3, of the electrons alone, at long wavelengths"], "in_general": "Perturbation theory gives the electronic permittivity and, except in most magnets, the Born charges. Where it can't take the ground state's functional, another stands in. Harmonic vibrations give the ions' part. Against measurements, r²SCAN's electronic permittivity was typically 5% off (HSE06's 2%), at worst 31% high or 66% low, and the top frequency 3%. Across 120 crystals, r²SCAN's static permittivity was typically 4% off below 20, and 21% above. Our DFT code gives the electrons' response and force constants. A repeat uses VASP. Our own scripts take slopes where runs give only forces or Berry phases, impose symmetry and sum rules, find the modes, and apply Gonze and Lee's formulas.", "caveats": ["In the real crystal, the H of each of the shortest hydrogen bonds lies in one of two places at random. Here it lies midway between them."]}, "notes": ["Our DFT code calculated the response to a field and the vibrations at Γ by perturbation theory in revPBE+D3, for the relaxed crystal."], "caution": "Some of these results are doubtful; see the notes after them.", "structure": {"cell": {"a": 7.62, "c": 7.761}, "sites": [["N", "4a", 0, 0, 0], ["H", "8d", 0.3432, 0.25, 0.125], ["H", "16e", 0.019, 0.6108, 0.3251], ["As", "4b", 0, 0, 0.5], ["O", "16e", 0.0906, 0.6629, 0.874]], "relaxed_in": "revPBE+D3", "starting_structure": "a calculated one from the Materials Project"}, "values": {"electronic_permittivity": 2.58, "static_permittivity": null, "refractive_index": 1.606, "birefringence": 0.105, "lowest_optical_vibration_at_Γ_in_cm⁻¹": -748, "highest_vibration_at_Γ_without_the_longitudinal_shift_in_cm⁻¹": 3210, "highest_vibration_at_Γ_with_the_longitudinal_shift_in_cm⁻¹": 3260}, "notes_on_the_results": {"notes": ["Electronic permittivity ε∞, with the ions held: 2.69 in the plane of a and b and 2.36 along c, with a mean of 2.58. Well below the gap and above the vibrations, the mean gives a refractive index of 1.606, and the birefringence is 0.105, with the lower index for a field along c.", "Born charges in e, as means over directions: N −0.73, H1 +1.07 (principal values +0.15, +0.16 and +2.89), H2 +0.53 (principal values +0.20, +0.28 and +1.10), As +3.06, O −1.64 (principal values −2.57, −1.52 and −0.85).", "The static permittivity is too unsure to count as a result. A vibration at Γ is imaginary, at 748i cm⁻¹, so in revPBE+D3 the crystal would distort, unless zero-point motion or heat holds it. The ions' response holds only at a minimum. Moving the atoms along the vibration at 748i cm⁻¹ would lower the space group to Cc or C2, or further, depending on how its components are combined. From the electrons and the real vibrations alone, the static permittivity would be 9.12 in the plane of a and b and 4.35 along c, with a mean of 7.53.", "Optical vibrations at Γ, without the longitudinal shift, run from 748i to 3210 cm⁻¹, and number 69. Other imaginary ones lie at 746i cm⁻¹. The lowest one's kinetic energy is 76% H, 13% O and 10% As, and the highest one's 91% H. With the field that a long polar wave brings, the highest frequency in any direction is 3260 cm⁻¹.", "By site, the lowest vibration's kinetic energy is 75% H1, 13% O and 10% As."], "on_the_method": {"caveats": ["The static permittivity is too unsure to count as a result. A vibration at Γ is imaginary, at 748i cm⁻¹, so in revPBE+D3 the crystal would distort, unless zero-point motion or heat holds it.", "Other imaginary ones lie at 746i cm⁻¹."]}}, "run_times": {"this_calculation": ["Our DFT code, revPBE+D3 DFPT Γ-point phonons, permittivity and Born charges with their ground state (24 atoms, 45 k-points, 144-point k-mesh for the field's response in a reduced basis): 56 s on 16 vCPUs (AMD EPYC)."]}}